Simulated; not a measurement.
{"formula": "SrBiCuOSe2", "space_group": "P2_1/m", "property": "large polarons", "method": {"name": "r²SCAN, by Fröhlich's model and Feynman's solution of it, from the band masses, the Born charges and the vibrations at Γ", "program": "dft", "known_error": "In our tests on six simple semiconductors and halides, the electrons' coupling lay within 20% of the value that follows from measurements in five (listed by Devreese, arXiv:cond-mat/0004497) and was half of it in CuCl (whose measured phonon we took from memory), and holes, edges of d or f bands and compounds of Pb, Bi or Po weren't tested."}, "notes": ["Spin–orbit coupling is left out. Where an edge is made of the levels of Bi or Se, other than s levels, it can change that carrier's mass severalfold, and the other values change with the mass.", "Masses are in electron masses, at the polar phonons' energy from each band edge, and α is the Fröhlich coupling. The model leaves out short-range forces, which can trap a carrier whatever its α.", "Here k is in the reciprocal vectors of the cell that is given.", "The remaining notes are on the crystal's structure and ground state.", "r²SCAN puts Cu's and Ag's filled d levels too high, so such a compound's gap is typically 0.6 to 1.1 eV too narrow, and can close.", "With spin–orbit coupling a gap in r²SCAN is usually too narrow, so it needn't be nearer the real one than the gap without."], "caution": "Some of these results are doubtful; see the notes after them.", "structure": {"cell": {"a": 7.664, "b": 4.055, "c": 9.259, "beta": 113.89}, "sites": [["Sr", "2e", 0.1496, 0.25, 0.4122], ["Bi", "2e", 0.6108, 0.25, 0.2031], ["Cu", "2e", 0.8705, 0.25, 0.9679], ["O", "2e", 0.8295, 0.25, 0.4267], ["Se", "2e", 0.131, 0.25, 0.8724], ["Se", "2e", 0.5878, 0.25, 0.71]], "relaxed_in": "r²SCAN", "starting_structure": "a calculated one from the Open Quantum Materials Database"}, "values": {"electron_frohlich_coupling": null, "electron_polaron_binding_meV": null, "electron_polaron_mass_m_e": null, "hole_frohlich_coupling": 2.73, "hole_polaron_binding_meV": 68, "hole_polaron_mass_m_e": null, "mean_longitudinal_polar_phonon_meV": 24}, "ground_state": {"method": "r²SCAN", "program": "dft", "energy_above_hull_meV_per_atom": 3, "magnetic_order": "none"}, "notes_on_the_results": {"notes": ["ε∞ is 9.10 and ε₀ is 28.7, and 1/ε∞ − 1/ε₀, as a mean over directions, is 0.0737. The longitudinal polar modes that screen most lie between 14 and 43 meV. One mean stands for them only roughly.", "Electrons, at Γ: the conductivity mass is 0.41, and α uses ⟨√m⟩² = 0.94. Summed over the polar modes, α is 1.76, and with a mean phonon of 25 meV the length √(ħ/2mω) is 12.8 Å. The polaron is bound by 44.6 meV, and its mass is 0.83. With the band's anisotropy, the coupling adds to the polaron's mass, to first order, as α = 3.40 would in a round band. By direction and band, the masses run from about 0.15 to 70 or more, so one mass stands for them only roughly. None of these numbers for the electrons counts as a value, since in some directions their band turns back short of the energy at which its mass is fitted, so that the fitted masses jump from one direction to the next.", "Holes, at the zone-boundary point k = (0.5, 0, 0): the conductivity mass is 1.5, and α uses ⟨√m⟩² = 2.2. Summed over the polar modes, α is 2.73, and with a mean phonon of 24 meV the length √(ħ/2mω) is 8.4 Å. The polaron is bound by 68.5 meV, and its mass is 3.3. With the band's anisotropy, the coupling adds to the polaron's mass, to first order, as α = 3.83 would in a round band. By direction and band, the masses run from about 0.75 to 14 or more, so one mass stands for them only roughly. The band is no ellipsoid, and by a rough estimate its warping could change the polaron's mass by over a fifth. So the polaron's mass counts as no value.", "Each band within 0.12 eV of an edge is calculated out to 0.4 Å⁻¹ from it, and interpolated smoothly between the calculated directions. The conductivity mass is from the carriers' mean squared speed in those bands, by Boltzmann's weights. Their kT is set to two fifths of the phonons' energy, so that a parabolic band's current would be carried at that energy.", "For the coupling and the range of masses, a band is taken as a parabola in each direction, which understates α and the polaron's mass where it flattens further out. Where it doesn't reach the phonons' energy, the parabola is fitted where it comes nearest to that, and is rough. In the coupling, a split-off band counts by its Boltzmann factor at 300 K, or is left out if it's over 0.04 eV away and flat in some direction. A polaron's mass is the conductivity mass times the factor that Feynman's whole solution gives for the ellipsoid that best fits its band.", "With so narrow a calculated gap, ε∞ and a light band's mass can be far off, and the polarons' values with them."]}, "run_times": {"this_property": ["r²SCAN DFPT Γ-point phonons, permittivity and Born charges with their ground state (12 atoms, 96 k-points, 300-point k-mesh for the density and further k-points of its own for the field's response): 2.5 min on 16 vCPUs (AMD EPYC).", "r²SCAN single point with band energies, 2 runs (12 atoms, 36 k-points, bands at 105 k-points): 13 to 25 s each on 16 vCPUs (Intel Xeon).", "r²SCAN single point with band energies (12 atoms, 36 k-points, bands at 169 k-points): 65 s on 4 vCPUs (Intel Xeon).", "Together these used 54 vCPU-minutes."]}}